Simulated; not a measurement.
{"formula": "La3Ag4Zn4", "space_group": "Immm", "property": "relaxed structure and formation energy", "method": {"name": "r²SCAN", "program": "dft", "known_error": "On alloys and other crystals with few anions or none in our tests, it missed measured formation enthalpies by 0.05 eV per atom and volumes by 1.5% on average. Its competing phases and elements may have used any of our builds. Put on one zero, their energies agreed within 0.13 meV per atom in nine of ten, but about one magnetic run in fifty ended in another state."}, "notes": ["A learned potential took the relaxation's first steps, and DFT finished it. No distortion of lower symmetry was looked for, except any that an order of spins or orbitals brings, so the crystal may be unstable against one.", "The hull is built from a list of measured and predicted phases of these elements, in the same method. Most of those were relaxed by a learned potential and then loosely by DFT, which in a few left the potential's cell as it was.", "In our tests the cohesive energies of 22 transition metals missed by 0.4 eV per atom on average, and a compound carries its elements' errors in proportion.", "The states at the Fermi level are averaged over about 0.1 eV.", "A label such as La1 counts that element's sites, in the structure's order.", "The formation energy is relative to double hcp La, fcc Ag and hcp Zn.", "Our list of phases has no other structure of this formula, so none was compared."], "structure": {"cell": {"a": 3.96, "b": 4.566, "c": 27.499}, "sites": [["La", "2a", 0, 0, 0], ["La", "4j", 0.5, 0, 0.3539], ["Ag", "4i", 0, 0, 0.2546], ["Ag", "4j", 0.5, 0, 0.0962], ["Zn", "4i", 0, 0, 0.4529], ["Zn", "4j", 0.5, 0, 0.1925]], "relaxed_in": "r²SCAN", "before_relaxation": {"source": "a calculated one from the Alexandria database", "space_group": "Immm", "cell": {"a": 3.872, "b": 4.611, "c": 28.204}, "sites": [["La", "2a", 0, 0, 0], ["La", "4j", 0.5, 0, 0.3552], ["Ag", "4i", 0, 0, 0.2564], ["Ag", "4j", 0.5, 0, 0.0958], ["Zn", "4i", 0, 0, 0.4533], ["Zn", "4j", 0.5, 0, 0.1911]]}}, "values": {"formation_energy_eV_per_atom": -0.295, "energy_above_hull_meV_per_atom": 38, "cohesive_energy_eV_per_atom": 2.95, "band_gap_eV": 0.0, "states_at_fermi_level_per_eV_per_atom": 0.79, "unenhanced_sommerfeld_coefficient_mJ_per_K2_per_mol_of_atoms": 1.86, "density_g_per_cm3": 7.41, "volume_Å3_per_atom": 22.61, "magnetic_order": "none", "dimensions_of_bonding": 3, "is_polar": false, "nearest_neighbours_Å": {"Zn–Zn": 2.59, "Ag–Zn": 2.61, "La–Zn": 3.28}, "neighbours": {"La1": "8 Zn at 3.29 Å, 4 Ag at 3.30 Å and 2 La at 3.96 Å", "La2": "6 Zn (4 at 3.28 and 2 at 3.37 Å), 8 Ag (4 at 3.32, 2 at 3.37 and 2 at 3.76 Å) and 2 La at 3.96 Å", "Ag1": "4 Zn (2 at 2.61 and 2 at 2.71 Å), 4 Ag at 3.03 Å and 2 La at 3.37 Å", "Ag2": "3 Zn at 2.65 Å and 6 La (2 at 3.30 and 4 at 3.32 Å)", "Zn1": "1 Zn at 2.59 Å, 2 Ag at 2.65 Å and 6 La (4 at 3.29 and 2 at 3.37 Å)", "Zn2": "5 Ag (2 at 2.61, 1 at 2.65 and 2 at 2.71 Å) and 4 La at 3.28 Å"}, "lowest_mixture_of_other_formulas": [{"formula": "LaAgZn", "space_group": "Imm2", "share_of_atoms": 0.517, "formation_energy_eV_per_atom": -0.352, "structure_is_by_analogy": true}, {"formula": "La14Ag51", "space_group": "P-6", "share_of_atoms": 0.244, "formation_energy_eV_per_atom": -0.253, "structure_is_from": "the Materials Project"}, {"formula": "LaZn4", "space_group": "Cmcm", "share_of_atoms": 0.239, "formation_energy_eV_per_atom": -0.372, "structure_is_from": "the Materials Project"}], "energy_above_that_mixture_meV_per_atom": 38}, "notes_on_the_results": {"notes": ["No lower state came from starting with parallel or opposed spins."]}, "run_times": {"relaxation_and_ground_state": ["The learned potential PET-MAD, first guess at the structure, which DFT may not use (11 atoms): 18 s on 4 vCPUs (AMD EPYC).", "r²SCAN single point, 7 runs (11 atoms): from 12 s (144 k-points, light settings) to 36 s (49 k-points, spin-polarised) on 4 vCPUs (AMD EPYC), summing to 2.9 min.", "r²SCAN single point, 5 runs: from 11 s (11 atoms, 392 k-points) to 52 s (22 atoms, 100 k-points, spin-polarised, light settings) on 16 vCPUs, summing to 2.8 min.", "r²SCAN relaxation, 2 runs (11 atoms, 5 steps): 15 s (200 k-points) and 24 s (392 k-points) on 16 vCPUs.", "r²SCAN single point with band energies (11 atoms, 200 k-points, bands at 174 k-points): 18 s on 16 vCPUs (AMD EPYC).", "Together these used 73 vCPU-minutes."]}}